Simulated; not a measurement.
{"formula": "Mn2B", "space_group": "I4/mcm", "property": "surface energy and work function", "of": {"face": "(1 0 0)", "terminations": ["B, with Mn at 0.82 Å beneath it as cut", "Mn, with Mn at 0.89 Å beneath it as cut"]}, "method": {"name": "r²SCAN on a slab", "program": "dft"}, "notes": ["The cut breaks 46.4 Mn–Mn (2.34 to 2.73 Å) and 37.1 Mn–B (2.18 to 2.19 Å) bonds per nm², for the two new faces together.", "The slab's two sides differ, so its energy and stress are their means, and any pair of numbers is in the order of the terminations.", "The slab is bare and stoichiometric. A learned potential (PET-OMat) chose its cut and starting positions, from which r²SCAN relaxed it, with its middle held.", "The remaining notes are on the crystal's structure and ground state.", "r²SCAN can give a metal moments that are too large, or that the real one lacks, and can choose the wrong order."], "caution": "Some of these results are doubtful; see the notes after them.", "values": {"mean_surface_energy_J_per_m2": null, "work_function_eV": null}, "structure": {"cell": {"a": 5.097, "c": 4.229}, "sites": [["Mn", "8h", 0.1625, 0.6625, 0], ["B", "4a", 0, 0, 0.25]], "relaxed_in": "r²SCAN", "starting_structure": "a measured one from the Crystallography Open Database", "slab": {"atoms": 24, "thickness_A": 10.2, "surface_cell": {"a": 4.23, "b": 5.1, "gamma": 90.0}}}, "ground_state": {"method": "r²SCAN", "program": "dft", "energy_above_hull_meV_per_atom": 40, "magnetic_order": "ferrimagnetic"}, "notes_on_the_results": {"notes": ["The slab, or the cell that it's set against, may not have kept the crystal's state of spins and orbitals. So its figures are unreliable, and none is given as a value.", "The remaining notes are on the crystal's structure and ground state.", "In its magnetic order, a distortion strains the crystal by up to 1.0% and shifts atoms by up to 0.01 Å, which is averaged out in the structure that is given."], "on_the_method": {"known_error": "None applies, since it gives no value."}}, "run_times": {"this_property": ["The learned potential PET-OMat, first guess at the structure, which DFT may not use (6 atoms): 10 s on 4 vCPUs (AMD EPYC).", "The learned potential PET-OMat, screening and relaxations of candidate slabs, 4 runs (at most 96 atoms): from 35 s (1 face) to 3.3 min (13 faces) on 16 vCPUs (AMD EPYC), summing to 5.4 min.", "r²SCAN relaxation in a fixed cell, with its SCF unconverged, 4 runs (spin-polarised, cell with vacuum): from 3.8 min (18 atoms, 81 k-points) to 87 min (48 atoms, 36 k-points, 8 steps) on 16 vCPUs (AMD EPYC), summing to 1.8 h.", "r²SCAN relaxation in a fixed cell, 3 runs (spin-polarised, cell with vacuum): from 33 min (24 atoms, 81 k-points, 7 steps) to 3.1 h (48 atoms, 36 k-points, 16 steps) on 32 vCPUs (AMD EPYC), summing to 4.2 h.", "r²SCAN relaxation in a fixed cell (18 atoms, 81 k-points, spin-polarised, cell with vacuum, 10 steps): 29 min on 16 vCPUs (AMD EPYC).", "r²SCAN single point, 8 runs (spin-polarised): from 94 s (6 atoms, 3,718 k-points) to 30 min (48 atoms, 78 k-points, cell with vacuum) on 16 vCPUs, summing to 53 min.", "Together these used 187 vCPU-hours.", "These runs were for 4 cuts of its faces together."]}}